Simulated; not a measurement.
{"formula": "Ba2VSi2O8", "space_group": "P4bm", "property": "relaxed structure and formation energy", "method": {"name": "r²SCAN+U (U = 1 eV on V)", "program": "dft", "known_error": "On oxides and halides with a U in our tests, it missed measured formation enthalpies by 0.03 eV per atom and volumes by 1% on average. Its competing phases and elements may have used any of our builds. Put on one zero, their energies agreed within 0.13 meV per atom in nine of ten, but about one magnetic run in fifty ended in another state."}, "notes": ["A learned potential took the relaxation's first steps, and DFT finished it. No distortion of lower symmetry was looked for, except any that an order of spins or orbitals brings, so the crystal may be unstable against one.", "The hull is built from a list of measured and predicted phases of these elements, in the same method. Most of those were relaxed by a learned potential and then loosely by DFT, which in a few left the potential's cell as it was.", "The energies of the metals with a U, and of O₂, F₂ and Cl₂, each have a shift that is fitted to measured formation enthalpies.", "A label such as O1 counts that element's sites, in the structure's order.", "The formation energy is relative to bcc Ba, V's fitted energy, diamond Si and O₂'s fitted energy.", "Our list of phases has no other structure of this formula, so none was compared.", "In our tests on six oxides and oxyhalides of Ti or V with one d electron, the gap in r²SCAN with a U was 0.1 to 0.7 eV too narrow in three, but about 0.8 too wide in the three whose measured gaps are only 0.1 to 0.2 eV.", "r²SCAN+U can choose the wrong magnetic order, or give one to a crystal that really has none.", "A U can give moments to a compound with one d electron that really has none, as it does the metal SrVO₃, and VO₂, whose ions really pair."], "caution": "Some of these results are doubtful; see the notes after them.", "values": {"formation_energy_eV_per_atom": -3.171, "energy_above_hull_meV_per_atom": 0, "band_gap_eV": 2.42, "gap_is_direct": true, "least_direct_gap_eV": 2.42, "density_g_per_cm3": 4.47, "volume_Å3_per_atom": 14.55, "magnetic_order": "antiferromagnetic", "kind_of_order_is_decided_in_this_method": false, "net_moment_μB_per_formula_unit": 0.0, "dimensions_of_bonding": 3, "is_polar": true, "nearest_neighbours_Å": {"Si–O": 1.59, "V–O": 1.63, "Ba–O": 2.66}, "neighbours": {"Ba": "10 O (8 at 2.66 to 2.97 and 2 at 3.37 Å) [1 more O at 3.91 Å]", "V": "5 O (1 at 1.63 and 4 at 1.96 Å) [VO₅ square pyramid]", "Si": "4 O (1 at 1.59, 2 at 1.63 and 1 at 1.67 Å) [SiO₄ tetrahedron, angles 104 to 115°]", "O1": "1 V at 1.63 Å and 4 Ba at 3.37 Å", "O2": "2 Si at 1.67 Å (139° apart) and 2 Ba at 2.81 Å", "O3": "1 Si at 1.59 Å and 3 Ba (1 at 2.66 and 2 at 2.82 Å)", "O4": "1 Si at 1.63 Å, 1 V at 1.96 Å (Si–O–V 137°) and 2 Ba at 2.81 and 2.97 Å"}, "shortest_distances_of_other_pairs_Å": {"Si–Si": 3.12, "V–Si": 3.34, "Ba–Si": 3.46, "Ba–V": 3.97}, "lowest_mixture_of_other_formulas": [{"formula": "Ba2Si3O8", "space_group": "P2_1/c", "share_of_atoms": 0.5, "formation_energy_eV_per_atom": -3.292, "structure_is_from": "the Materials Project"}, {"formula": "Ba3V2O8", "space_group": "R-3m", "share_of_atoms": 0.25, "formation_energy_eV_per_atom": -3.077, "structure_is_from": "the Materials Project"}, {"formula": "BaSi2O5", "space_group": "Pnma", "share_of_atoms": 0.154, "formation_energy_eV_per_atom": -3.268, "structure_is_from": "the Materials Project"}, {"formula": "V2O3", "space_group": "C2/c", "share_of_atoms": 0.096, "formation_energy_eV_per_atom": -2.517, "structure_is_from": "the Materials Project"}], "energy_above_that_mixture_meV_per_atom": -11}, "measured": ["Measured at an unlisted temperature: a = 8.483 Å and c = 5.250 Å (Zeitschrift für Kristallographie 218, 788, 2003; COD 8103812). The relaxed volume is 0.1% larger. In the measured cell, the relaxed fractional coordinates put every atom within 0.03 Å of its measured place.", "Measured: volume 14.53 Å³/atom (diffraction)."], "structure": {"cell": {"a": 8.506, "c": 5.229}, "sites": [["Ba", "4c", 0.1717, 0.6717, 0], ["V", "2a", 0, 0, 0.461], ["Si", "4c", 0.3704, 0.8704, 0.4778], ["O", "2a", 0, 0, 0.7722], ["O", "2b", 0.5, 0, 0.3656], ["O", "4c", 0.3714, 0.8714, 0.7826], ["O", "8d", 0.0775, 0.2055, 0.3456]], "relaxed_in": "r²SCAN+U (U = 1 eV on V)", "before_relaxation": {"source": "a measured one from the Crystallography Open Database", "space_group": "P4bm", "cell": {"a": 8.483, "c": 5.25}, "sites": [["Ba", "4c", 0.1714, 0.6714, 0], ["V", "2a", 0, 0, 0.4623], ["Si", "4c", 0.3704, 0.8704, 0.4804], ["O", "2a", 0, 0, 0.779], ["O", "2b", 0.5, 0, 0.364], ["O", "4c", 0.372, 0.872, 0.7864], ["O", "8d", 0.0776, 0.2065, 0.3471]]}}, "notes_on_the_results": {"notes": ["The lowest orders that were compared lie within 1 meV per magnetic atom of each other, so in this method the crystal would order only below about 10 K, if at all, unless other pairs of spins couple more strongly.", "Through its 10 O, Ba shares faces with 5 Ba, edges with 2 V and 3 Si, and corners with 2 Ba, 2 V and 3 Si. Through its 5 O, V shares edges with 4 Ba, and corners with 4 Ba and 4 Si. Through its 4 O, Si shares edges with 3 Ba, and corners with 3 Ba, 2 V and 1 Si (Si–O–Si 139°).", "The relaxed crystal is itself among the listed phases, one from the Materials Project, and the Materials Project or the COD lists a sample in its space group.", "The magnetic order is undecided, since the lowest states are too close to rank with confidence.", "The gap depends on the order: in r²SCAN+U and on the same k-points, another state, with a net moment of 1.0 μB per formula unit, has a gap that is 0.10 eV narrower.", "Occupations of the d shells' natural orbitals, out of 1 for each spin, with U = 1 eV on V: V, majority 0.99, 0.36, 0.27 × 2, 0.25 and minority 0.31, 0.24, 0.22 × 2, 0.09.", "The electrons with a U may settle in several states, and this is the lowest that a search found in this cell.", "The band gap is direct, at A. The conduction bands are as low at a point near k = (0.5, 0.5, 0.2), to within 0.01 eV. Here k is in the reciprocal axes of the conventional cell."]}, "run_times": {"relaxation_and_ground_state": ["The learned potential PET-OMat, first guess at the structure, which DFT may not use (26 atoms): 7 s on 4 vCPUs (AMD EPYC).", "r²SCAN+U single point, 9 runs (26 atoms): from 11 s (24 k-points, light settings) to 60 s (90 k-points, spin-polarised) on 4 vCPUs, summing to 4.7 min.", "r²SCAN+U single point, 5 runs (spin-polarised, light settings): from 10 s (26 atoms, 16 k-points) to 18 s (52 atoms, 16 k-points) on 16 vCPUs, summing to 69 s.", "r²SCAN+U search for the lowest filling of the orbitals, 2 runs (26 atoms, 8 k-points, spin-polarised, light settings): 24 s each on 4 vCPUs.", "r²SCAN+U relaxation (26 atoms, 24 k-points, spin-polarised, 6 steps): 81 s on 4 vCPUs (Intel Xeon Platinum 8488C).", "r²SCAN+U single point with band energies (26 atoms, 90 k-points, bands at 43 k-points, spin-polarised): 26 s on 16 vCPUs (AMD EPYC).", "r²SCAN+U single point with band energies (26 atoms, 90 k-points, bands at 15 k-points, spin-polarised): 75 s on 4 vCPUs (Intel Xeon 6975P-C).", "Together these used 58 vCPU-minutes."]}}